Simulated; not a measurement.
{"formula": "Ca7H12Br2", "space_group": "P-6", "property": "refractive index and optical absorption", "method": {"name": "r²SCAN by independent particles, moved to HSE06's gap, without excitons, local fields, phonons or spin–orbit coupling", "program": "dft", "known_error": "In our tests on 54 crystals with direct gaps over 1.2 eV, it missed the refractive index measured below the gap by 3% on average, while Abbe numbers were about a quarter too high, and absorption near the edge was often only half the measured."}, "notes": ["The onsets rest on HSE06's gap, which is too narrow in such halides, and leave out excitons, which lower a real edge and so take back part of that error. In our tests on five, that gap lay from 1.5 eV under the measured edge of absorption to 0.3 above it.", "Coordinates of k are in the reciprocal axes of the conventional cell.", "The remaining notes are on the crystal's structure and ground state.", "The gap in r²SCAN is typically 20 to 30% too narrow, by our tests."], "values": {"refractive_index_at_long_wavelengths": 1.97, "electronic_permittivity": 3.88, "refractive_index_at_589_nm": 2.03, "refractive_index_at_589_nm_by_polarisation": {"across c": 2.04, "along c": 2.01}, "birefringence_at_long_wavelengths": 0.021, "birefringence_at_589_nm": 0.028, "abbe_number": 22, "onset_of_direct_absorption_at_1_per_μm_eV": 4.92, "onset_above_band_gap_eV": 0.26, "onset_of_direct_absorption_at_10_per_μm_eV": 5.11, "direct_absorption_at_589_nm_per_μm": 0, "efficiency_of_an_ideal_solar_cell_0.5_μm_thick_by_direct_absorption_percent": 0.0}, "structure": {"cell": {"a": 9.412, "c": 3.733}, "sites": [["Ca", "1a", 0, 0, 0], ["Ca", "3j", 0.4062, 0.0973, 0], ["Ca", "3k", 0.1071, 0.7179, 0.5], ["H", "3j", 0.1187, 0.2726, 0], ["H", "3j", 0.4213, 0.362, 0], ["H", "3k", 0.0481, 0.4375, 0.5], ["H", "3k", 0.2123, 0.1108, 0.5], ["Br", "1c", "1/3", "2/3", 0], ["Br", "1f", "2/3", "1/3", 0.5]], "relaxed_in": "r²SCAN", "starting_structure": "a guess, made by putting other elements into another crystal's structure, and relaxing or resizing it with learned potentials"}, "ground_state": {"method": "r²SCAN", "program": "dft", "energy_above_hull_meV_per_atom": 7, "magnetic_order": "none"}, "notes_on_the_results": {"notes": ["Every transition is moved up by 0.65 eV, which makes the least direct gap 4.92 eV, as in HSE06. The band gap in HSE06 is 4.66 eV, and without phonons nothing is absorbed between the two.", "The transition across r²SCAN's least direct gap, at a point near k = (0.2, 0.07, 0), is weak: its Kane energy 2|p|²/m is 0.89 eV, as a mean over polarisations (1.3 across c and 0.00 along c). That is summed over the 2 transitions within about 0.03 eV of the lowest. The first transition at that point whose mean Kane energy is 1 eV or more lies 0.29 eV higher.", "Some polarisation reaches 1 per μm at 4.92 eV, and at 5.21 eV all of them do, a spread of 0.29 eV. By axis, it is first reached at 4.92 eV across c and 5.21 eV along c.", "Up to 12 eV, the mean ε₂, smoothed by 0.1 eV, has a peak of 8.9 at 6.3 eV."]}, "run_times": {"this_property": ["HSE06 single point with band energies (21 atoms, 20 k-points, bands at 7 k-points): 35 s on 16 vCPUs (Intel Xeon).", "r²SCAN single point with independent-particle optics (21 atoms, 72 k-points, 145 bands, k·p interpolation between the k-points): 2.7 min on 4 vCPUs (Intel Xeon).", "r²SCAN single point with independent-particle optics (21 atoms, 72 k-points, 1 k-point for the optics, 72 empty bands): 63 s on 4 vCPUs (Intel Xeon).", "Together these used 24 vCPU-minutes."]}}